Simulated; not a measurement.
{"formula": "C14H9BrOS", "space_group": "P2_1", "property": "refractive index and optical absorption", "method": {"name": "r²SCAN+rVV10 by independent particles, moved to HSE06's gap, without excitons, local fields, phonons or spin–orbit coupling", "program": "dft", "known_error": "In our tests on three crystals of molecules or rare-gas atoms the refractive index was 6 to 9% too high, partly because their relaxed cells are denser than the measured ones."}, "notes": ["The onsets rest on HSE06's gap, which is too narrow in such crystals, and leave out excitons, which lower a real edge and so take back much of that error, or reverse it. In our two tests, that gap lay 0.3 and 0.4 eV above the measured edge of absorption.", "Coordinates of k are in the reciprocal axes of the conventional cell.", "The remaining notes are on the crystal's structure and ground state.", "In a crystal of molecules, the gap in r²SCAN+rVV10 was typically 35 to 45% narrower than by G₀W₀ in our tests."], "values": {"refractive_index_at_long_wavelengths": 1.89, "electronic_permittivity": 3.57, "refractive_index_at_589_nm": 1.95, "refractive_index_at_589_nm_by_polarisation": {"along b": 1.9, "at 42° from a": 1.94, "at 41° from c": 1.99}, "birefringence_at_long_wavelengths": 0.082, "birefringence_at_589_nm": 0.092, "abbe_number": 21, "onset_of_direct_absorption_at_1_per_μm_eV": 4.18, "onset_above_band_gap_eV": 0.1, "onset_of_direct_absorption_at_10_per_μm_eV": 4.37, "direct_absorption_at_589_nm_per_μm": 0, "efficiency_of_an_ideal_solar_cell_0.5_μm_thick_by_direct_absorption_percent": 0.0}, "structure": {"cell": {"a": 5.933, "b": 4.92, "c": 18.597, "beta": 91.83}, "sites": [["C", "2a", 0.0137, 0, 0.3177], ["C", "2a", 0.0303, 0.8043, 0.583], ["C", "2a", 0.0609, 0.2752, 0.8067], ["C", "2a", 0.0996, 0.1159, 0.381], ["C", "2a", 0.1518, 0.7792, 0.9462], ["C", "2a", 0.1538, 0.6099, 0.8867], ["C", "2a", 0.2006, 0.568, 0.7098], ["C", "2a", 0.2419, 0.8731, 0.6114], ["C", "2a", 0.2704, 0.4217, 0.7781], ["C", "2a", 0.3298, 0.758, 0.6744], ["C", "2a", 0.33, 0.6117, 0.839], ["C", "2a", 0.3336, 0.9567, 0.9562], ["C", "2a", 0.4892, 0.4626, 0.0912], ["C", "2a", 0.4895, 0.2868, 0.1501], ["H", "2a", 0.0352, 0.3981, 0.466], ["H", "2a", 0.0148, 0.775, 0.9833], ["H", "2a", 0.0946, 0.0694, 0.8257], ["H", "2a", 0.2661, 0.0641, 0.4023], ["H", "2a", 0.3388, 0.0908, 1.0025], ["H", "2a", 0.3499, 0.285, 0.1864], ["H", "2a", 0.3504, 0.6027, 0.0819], ["H", "2a", 0.4047, 0.2761, 0.7679], ["H", "2a", 0.4962, 0.8143, 0.6951], ["O", "2a", 0.0137, 0.9305, 0.1319], ["S", "2a", 0.1523, 0.7585, 0.2653], ["Br", "2a", 0.4147, 0.136, 0.5623]], "relaxed_in": "r²SCAN+rVV10", "starting_structure": "a measured one from the Crystallography Open Database"}, "ground_state": {"method": "r²SCAN+rVV10", "program": "dft", "energy_above_hull_meV_per_atom": 211, "magnetic_order": "none"}, "notes_on_the_results": {"notes": ["Every transition is moved up by 0.77 eV, which makes the least direct gap 4.18 eV, as in HSE06. The band gap in HSE06 is 4.08 eV, and without phonons nothing is absorbed between the two.", "The transition across r²SCAN+rVV10's least direct gap, at a point near k = (0.5, 0.45, 0.07), is weak: its Kane energy 2|p|²/m is 0.54 eV, as a mean over polarisations. Several states lie at each end, and the Kane energy is summed over those at one end. The first transition at that point whose mean Kane energy is 1 eV or more lies 0.42 eV higher.", "Some polarisation reaches 1 per μm at 4.18 eV, and at 4.29 eV all of them do, a spread of 0.12 eV. The first polarisation lies at 5° from c and the last perpendicular to the bc plane, 86° apart.", "Up to 11 eV, the mean ε₂, smoothed by 0.1 eV, has peaks of 3.4 at 5.0 eV and 4.9 at 5.8 eV."]}, "run_times": {"this_property": ["HSE06 single point with band energies (52 atoms, 12 k-points, bands at 9 k-points): 71 s on 16 vCPUs (Intel Xeon).", "r²SCAN+rVV10 single point with independent-particle optics (52 atoms, 32 k-points, 16-point k-mesh for the optics, 213 bands, k·p interpolation between the k-points): 29 s on 16 vCPUs (Intel Xeon).", "r²SCAN+rVV10 single point with independent-particle optics (52 atoms, 32 k-points, 1 k-point for the optics, 74 empty bands): 58 s on 16 vCPUs (Intel Xeon).", "Together these used 42 vCPU-minutes."]}}